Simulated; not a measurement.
{"material": "amorphous Si₀.₆Tb₀.₄O₁.₈ on monolayer WS₂", "family": "amorphous insulators on monolayer channels", "design": {"channel": "WS2", "host": "Si", "guest": "Tb", "share": 0.4, "nitrogen": 0}, "what": "one periodic stack of amorphous Si₀.₆Tb₀.₄O₁.₈ and monolayer WS₂, with two interfaces", "formula": "Tb16W12H8O76S24Si24", "method": "A stack is periodic, with one perfect trigonal prismatic sheet of 12 formula units between the two faces of a film of the insulator. The film was melted and quenched alone by the learned potential PET-MAD, with every mass set to 25 u, and four hydrogens on each face, which extra anions balance (two H₂O in an oxide). Restraints kept it within 21 Å, the anions apart, and each hydrogen on an anion near its face. That potential, with D3's dispersion, laid the sheet on the film and set the stack's height. Then r²SCAN+rVV10 relaxed its atoms for up to about eight steps at Γ, and r²SCAN at one other k-point lined up the sheet and the film's middle by the potentials at their atoms. The insulator's edges are medians over 6 cells of the glass alone, which PET-MAD quenched and r²SCAN relaxed. They are from PBE0 with 1/ε∞ of exact exchange, in one snapshot of PET-MAD's zero-point and 300 K vibrations. The sheet is cut from the 2H crystal, as r²SCAN+rVV10 relaxes that. Its edges are the free sheet's in HSE06, each moved as spin–orbit coupling moves r²SCAN's. The code is our DFT code, but for the crystal, the spin–orbit shifts and the glass's ε∞, which are VASP's.", "check_against_measurements": {"summary": "This method failed its check, against 20 barriers for holes by photoemission on MoS₂ and WS₂ of one or more layers. A change of insulator was 1.31 eV off (root mean square), where 0.5 was allowed and predicting no change gives 1.28. The values were 1.0 eV off, and the worst, one each of TiO₂ and ZnO, 2.5 eV. Three changes of channel on silica were 0.95 eV off, against 0.57. Six conduction edges by internal photoemission were from 0.4 eV too low to 1.4 eV too high. These figures are from before hydrogen was tethered to the anions in the melt. The channel's gap, which the barrier for electrons subtracts, is unchecked, as are the density, the permittivity and the bonds.", "properties": {}}, "known_limit": "Where our DFT code holds a lanthanide's 4f shell in the core, it uses pslibrary's PAW files with an added f projector. That projector was set by agreement with VASP, so a repeat in VASP isn't wholly independent.", "caveats": ["The barriers rest on the dipoles of the film's faces, which the potential and the assumed amount of hydrogen set, and the standard errors leave that out. The potential feels no long-range field, and nothing keeps a film unpolarised. So a stack's barriers are for the film's middle, between faces whose own can differ by 2 eV. An insulator that is grown on a sheet may meet it quite differently, and its screening of the sheet's gap isn't included.", "A stack has a gap if r²SCAN gives it over 0.3 eV at its one k-point. The others are averaged in, and the mean is unsound if they are the majority.", "The learned potential treated Tb as Y. DFT has Tb with its 4f shell in the core, so the edges leave out any 4f levels.", "By our own rule, a cell is partly crystallised if its cations' strongest Bragg peak is over half a perfect crystal's. Glassy ones have 0.15 to 0.4 of it, and some lie between.", "The hybrid's gaps of these glasses can miss those of real films by about 2 eV either way. Silica's is 9.9 eV against a measured 8.9 (Afanas'ev and Stesmans, 2000).", "The quick quench leaves defects in some films, such as molecules of water, or silicon with under four anions."], "against_photoemission": "This very pair wasn't compared. In the check's SiO₂ on monolayer WS₂, the barrier for holes is 0.97 eV above one group's measured value. In the check's SiO₂ on multilayer WS₂, the insulator's conduction edge over the channel's valence edge is 0.59 eV above one group's measured value, and the barrier for holes is 0.85 eV above one group's measured value. This design may miss by another amount.", "this_stack": {"electron_barrier_ev": 2.101, "hole_barrier_ev": 3.193, "r2scan_gap_at_one_k_point_ev": 2.456}, "mean_of_all_stacks": {"electron_barrier_ev": 2.504, "hole_barrier_ev": 2.789, "percent_with_a_gap": 100.0}, "partly_crystallised": false, "strongest_bragg_peak_of_the_cations": 0.176, "closest_pair_across_without_hydrogen": {"atoms": "S–O", "angstrom": 3.05}, "hydrogens_on_no_anion": 0, "oxygens_with_two_or_more_hydrogens": 1, "silicons_with_under_four_anions": 0, "quench_ps": 14.4, "structure_from_learned_potential": {"lattice_angstrom": [[10.97, 0.0, 0.0], [-5.485, 9.5, 0.0], [0.0, 0.0, 25.433]], "sites_fractional": [["W", 0.16, 0.6518, 0.0673], ["S", 0.8275, 0.318, 0.0061], ["S", 0.8271, 0.3193, 0.1292], ["W", 0.3269, 0.9863, 0.0676], ["S", 0.9938, 0.6521, 0.0059], ["S", 0.9933, 0.6514, 0.1285], ["W", 0.1603, 0.1519, 0.0686], ["S", 0.8268, 0.8194, 0.0064], ["S", 0.8257, 0.8168, 0.1288], ["W", 0.3271, 0.4857, 0.0678], ["S", 0.9927, 0.1501, 0.0081], ["S", 0.9927, 0.152, 0.1298], ["W", 0.4941, 0.8192, 0.0676], ["S", 0.1598, 0.4847, 0.0063], ["S", 0.1599, 0.4856, 0.1289], ["W", 0.4937, 0.3186, 0.0678], ["S", 0.1596, 0.9859, 0.0066], ["S", 0.1593, 0.985, 0.1291], ["W", 0.6595, 0.6513, 0.0673], ["S", 0.3257, 0.318, 0.0067], ["S", 0.3272, 0.3193, 0.1294], ["W", 0.8254, 0.9841, 0.0686], ["S", 0.4929, 0.6522, 0.0061], ["S", 0.4939, 0.6529, 0.1291], ["W", 0.6601, 0.1521, 0.0678], ["S", 0.3269, 0.819, 0.0061], ["S", 0.3272, 0.8199, 0.1282], ["W", 0.8265, 0.4847, 0.0673], ["S", 0.4937, 0.1522, 0.0061], ["S", 0.4933, 0.1522, 0.1293], ["W", 0.9929, 0.8181, 0.0677], ["S", 0.6598, 0.4847, 0.0059], ["S", 0.6608, 0.4858, 0.1289], ["W", 0.993, 0.3186, 0.0679], ["S", 0.6611, 0.9858, 0.0064], ["S", 0.6598, 0.9857, 0.1296], ["O", 0.4356, 0.0487, 0.7096], ["Tb", 0.5216, 0.4303, 0.3631], ["O", 0.1558, 0.6557, 0.622], ["O", 0.0406, 0.8672, 0.4737], ["O", 0.3497, 0.5501, 0.3108], ["Si", 0.347, 0.8756, 0.7114], ["Tb", 0.4189, 0.0605, 0.3439], ["Si", 0.0151, 0.901, 0.2625], ["O", 0.9365, 0.7999, 0.3159], ["Tb", 0.8377, 0.4588, 0.7479], ["O", 0.3486, 0.9384, 0.2741], ["Si", 0.0199, 0.2032, 0.7638], ["O", 0.0446, 0.3075, 0.2701], ["O", 0.0466, 0.127, 0.3629], ["O", 0.9945, 0.3483, 0.6028], ["Si", 0.5133, 0.3815, 0.7327], ["O", 0.1149, 0.5181, 0.5196], ["O", 0.0086, 0.2429, 0.9013], ["Si", 0.1629, 0.5048, 0.783], ["O", 0.9055, 0.5219, 0.5625], ["O", 0.2213, 0.6138, 0.8321], ["O", 0.8308, 0.953, 0.4605], ["O", 0.1516, 0.7078, 0.323], ["Si", 0.4073, 0.0572, 0.4965], ["O", 0.2807, 0.3523, 0.52], ["O", 0.8648, 0.1163, 0.7899], ["O", 0.3091, 0.923, 0.5301], ["O", 0.1047, 0.3452, 0.8021], ["O", 0.0227, 0.0123, 0.6521], ["O", 0.7258, 0.6553, 0.4972], ["O", 0.7093, 0.0352, 0.5613], ["O", 0.6415, 0.6309, 0.3188], ["Tb", 0.2826, 0.5355, 0.4656], ["Si", 0.4653, 0.6091, 0.7604], ["O", 0.1912, 0.8507, 0.691], ["O", 0.335, 0.829, 0.7718], ["O", 0.4335, 0.4882, 0.4276], ["Si", 0.2247, 0.1893, 0.5171], ["Tb", 0.8577, 0.0754, 0.2861], ["Si", 0.7059, 0.1753, 0.5454], ["O", 0.8073, 0.1877, 0.3614], ["Tb", 0.1139, 0.4824, 0.3275], ["O", 0.4205, 0.0076, 0.4365], ["O", 0.6898, 0.961, 0.6796], ["O", 0.8214, 0.3294, 0.8127], ["O", 0.083, 0.1229, 0.4807], ["O", 0.4149, 0.8593, 0.8745], ["Tb", 0.0535, 0.7546, 0.3887], ["O", 0.9348, 0.6037, 0.4561], ["O", 0.1001, 0.1153, 0.7651], ["O", 0.1842, 0.0947, 0.5705], ["O", 0.1425, 0.0528, 0.2827], ["O", 0.9258, 0.6168, 0.6736], ["O", 0.5466, 0.2749, 0.7685], ["O", 0.6089, 0.0757, 0.7875], ["Tb", 0.5144, 0.4429, 0.4972], ["O", 0.6117, 0.2714, 0.3421], ["Si", 0.3963, 0.846, 0.4276], ["Si", 0.37, 0.7621, 0.8234], ["O", 0.7218, 0.2498, 0.7058], ["O", 0.6429, 0.9611, 0.2631], ["O", 0.5721, 0.1551, 0.5124], ["O", 0.298, 0.5397, 0.7432], ["Tb", 0.949, 0.1929, 0.422], ["Tb", 0.1611, 0.4788, 0.661], ["O", 0.486, 0.7157, 0.808], ["O", 0.6575, 0.4467, 0.434], ["Si", 0.5673, 0.8074, 0.6696], ["O", 0.0868, 0.8148, 0.237], ["Tb", 0.2046, 0.085, 0.7036], ["Tb", 0.5362, 0.7862, 0.3089], ["Si", 0.9694, 0.4182, 0.5498], ["O", 0.0635, 0.5271, 0.7421], ["Tb", 0.1034, 0.7223, 0.5198], ["Si", 0.7874, 0.6004, 0.4502], ["O", 0.4956, 0.4843, 0.7752], ["O", 0.709, 0.2547, 0.6], ["O", 0.5833, 0.7443, 0.6126], ["O", 0.1149, 0.4068, 0.408], ["Si", 0.9633, 0.9529, 0.4873], ["Tb", 0.6548, 0.8293, 0.5185], ["O", 0.0556, 0.8214, 0.6005], ["O", 0.3779, 0.2904, 0.6974], ["O", 0.191, 0.9789, 0.3734], ["O", 0.2294, 0.7317, 0.438], ["Si", 0.2072, 0.7916, 0.2672], ["O", 0.4424, 0.864, 0.3667], ["Tb", 0.8248, 0.16, 0.6493], ["O", 0.0145, 0.2603, 0.7045], ["O", 0.5631, 0.6944, 0.7117], ["Si", 0.7614, 0.1627, 0.8189], ["O", 0.4839, 0.7987, 0.4644], ["Si", 0.0758, 0.7269, 0.648], ["O", 0.7568, 0.8882, 0.3447], ["Tb", 0.7364, 0.4652, 0.6208], ["O", 0.8976, 0.4524, 0.3341], ["O", 0.8189, 0.7064, 0.3988], ["O", 0.3451, 0.503, 0.6292], ["O", 0.3374, 0.2291, 0.3457], ["O", 0.2279, 0.6697, 0.2366], ["O", 0.3584, 0.1782, 0.4916], ["O", 0.903, 0.9311, 0.236], ["Si", 0.5804, 0.1595, 0.7419], ["Si", 0.7842, 0.7584, 0.3429], ["Si", 0.1737, 0.1035, 0.3441], ["O", 0.917, 0.927, 0.5515], ["O", 0.4141, 0.804, 0.6752], ["O", 0.719, 0.0978, 0.878], ["Si", 0.4798, 0.5753, 0.5936], ["O", 0.855, 0.2813, 0.5125], ["Si", 0.0398, 0.964, 0.5954], ["O", 0.6623, 0.4725, 0.7025], ["O", 0.7581, 0.2355, 0.2668], ["O", 0.4648, 0.6104, 0.5323], ["Si", 0.7685, 0.2953, 0.3286], ["O", 0.5671, 0.4903, 0.589], ["H", 0.6793, 0.1388, 0.26], ["H", 0.0238, 0.3352, 0.2368], ["H", 0.3373, 0.4984, 0.2786], ["H", 0.2575, 0.6872, 0.2003], ["H", 0.5123, 0.9341, 0.8781], ["H", 0.8022, 0.1295, 0.8999], ["H", 0.0518, 0.1868, 0.9079], ["H", 0.0509, 0.2919, 0.8686]]}, "structure_after_r2scan": {"lattice_angstrom": [[10.97, 0.0, 0.0], [-5.485, 9.5, 0.0], [0.0, 0.0, 25.433]], "sites_fractional": [["W", 0.0838, 0.6342, 0.0706], ["S", 0.7511, 0.3006, 0.0091], ["S", 0.7502, 0.3008, 0.1327], ["W", 0.2511, 0.9686, 0.07], ["S", 0.9176, 0.6346, 0.0091], ["S", 0.9172, 0.6338, 0.1326], ["W", 0.0835, 0.1341, 0.0712], ["S", 0.7508, 0.8014, 0.0093], ["S", 0.75, 0.7994, 0.1332], ["W", 0.251, 0.4675, 0.0708], ["S", 0.915, 0.1325, 0.0103], ["S", 0.9165, 0.1337, 0.1335], ["W", 0.4185, 0.8014, 0.0703], ["S", 0.0835, 0.4669, 0.0093], ["S", 0.084, 0.467, 0.1325], ["W", 0.4175, 0.3007, 0.0706], ["S", 0.0829, 0.968, 0.0088], ["S", 0.0854, 0.9683, 0.1319], ["W", 0.5845, 0.6342, 0.0708], ["S", 0.2502, 0.3006, 0.0091], ["S", 0.2512, 0.3009, 0.1327], ["W", 0.7496, 0.9663, 0.0718], ["S", 0.4177, 0.6339, 0.0089], ["S", 0.4183, 0.6347, 0.1325], ["W", 0.5843, 0.134, 0.0708], ["S", 0.2509, 0.8007, 0.0087], ["S", 0.252, 0.8029, 0.131], ["W", 0.751, 0.4674, 0.0707], ["S", 0.4184, 0.1348, 0.0087], ["S", 0.4172, 0.1339, 0.1324], ["W", 0.9171, 0.8009, 0.0711], ["S", 0.5845, 0.4675, 0.009], ["S", 0.5843, 0.4671, 0.1324], ["W", 0.9166, 0.3003, 0.0712], ["S", 0.5854, 0.9678, 0.0091], ["S", 0.583, 0.9673, 0.133], ["O", 0.4657, 0.0567, 0.7066], ["Tb", 0.5395, 0.4391, 0.3598], ["O", 0.1757, 0.6699, 0.6173], ["O", 0.0608, 0.8704, 0.4726], ["O", 0.3798, 0.5459, 0.312], ["Si", 0.3703, 0.8843, 0.7099], ["Tb", 0.444, 0.0654, 0.3429], ["Si", 0.0383, 0.8999, 0.2607], ["O", 0.962, 0.8037, 0.3154], ["Tb", 0.8622, 0.4718, 0.7506], ["O", 0.3749, 0.938, 0.2733], ["Si", 0.049, 0.2153, 0.7635], ["O", 0.0712, 0.3124, 0.2677], ["O", 0.0699, 0.1318, 0.3602], ["O", 0.0166, 0.3577, 0.6032], ["Si", 0.537, 0.3897, 0.7334], ["O", 0.1312, 0.5206, 0.5188], ["O", 0.0244, 0.2451, 0.9004], ["Si", 0.187, 0.5144, 0.7833], ["O", 0.9209, 0.5238, 0.5625], ["O", 0.2463, 0.6251, 0.8317], ["O", 0.8497, 0.9531, 0.457], ["O", 0.1791, 0.7115, 0.3238], ["Si", 0.4266, 0.0614, 0.4969], ["O", 0.2982, 0.356, 0.5184], ["O", 0.8917, 0.1243, 0.7875], ["O", 0.328, 0.9281, 0.5309], ["O", 0.1313, 0.3549, 0.8026], ["O", 0.029, 0.0281, 0.6489], ["O", 0.7458, 0.6573, 0.4955], ["O", 0.7263, 0.0338, 0.5588], ["O", 0.6675, 0.6398, 0.3154], ["Tb", 0.3023, 0.5408, 0.4651], ["Si", 0.4875, 0.6163, 0.7604], ["O", 0.2146, 0.8608, 0.6894], ["O", 0.3588, 0.8396, 0.7705], ["O", 0.455, 0.4942, 0.4268], ["Si", 0.2416, 0.1932, 0.5161], ["Tb", 0.883, 0.0793, 0.2817], ["Si", 0.7239, 0.1754, 0.5457], ["O", 0.8279, 0.1914, 0.3579], ["Tb", 0.1394, 0.4856, 0.3257], ["O", 0.4429, 0.0127, 0.437], ["O", 0.7017, 0.9661, 0.6788], ["O", 0.8473, 0.3345, 0.8131], ["O", 0.1014, 0.1253, 0.4791], ["O", 0.44, 0.8731, 0.8727], ["Tb", 0.0752, 0.7571, 0.388], ["O", 0.9537, 0.6057, 0.4553], ["O", 0.1293, 0.1271, 0.7628], ["O", 0.1984, 0.1013, 0.5705], ["O", 0.164, 0.0535, 0.2804], ["O", 0.9505, 0.6222, 0.6737], ["O", 0.5705, 0.2811, 0.7677], ["O", 0.6369, 0.0841, 0.7852], ["Tb", 0.5343, 0.4434, 0.4961], ["O", 0.6355, 0.2778, 0.3383], ["Si", 0.4176, 0.8506, 0.4274], ["Si", 0.3949, 0.7735, 0.8224], ["O", 0.7505, 0.2645, 0.705], ["O", 0.6673, 0.9633, 0.259], ["O", 0.5903, 0.1628, 0.5141], ["O", 0.3208, 0.5481, 0.7432], ["Tb", 0.9674, 0.1948, 0.4189], ["Tb", 0.1841, 0.4951, 0.6601], ["O", 0.5101, 0.7255, 0.8073], ["O", 0.6761, 0.4491, 0.4317], ["Si", 0.5842, 0.81, 0.6687], ["O", 0.1113, 0.8129, 0.237], ["Tb", 0.2233, 0.0974, 0.6976], ["Tb", 0.5602, 0.7907, 0.3069], ["Si", 0.9866, 0.4218, 0.5495], ["O", 0.0872, 0.5365, 0.7427], ["Tb", 0.1222, 0.7258, 0.5201], ["Si", 0.8064, 0.6022, 0.4483], ["O", 0.5158, 0.4902, 0.7759], ["O", 0.7302, 0.2517, 0.6013], ["O", 0.6033, 0.7473, 0.6122], ["O", 0.1359, 0.4099, 0.407], ["Si", 0.982, 0.9552, 0.4845], ["Tb", 0.6752, 0.83, 0.5171], ["O", 0.0686, 0.832, 0.6022], ["O", 0.4044, 0.2997, 0.6964], ["O", 0.2141, 0.9839, 0.3722], ["O", 0.2506, 0.7372, 0.4382], ["Si", 0.2325, 0.7917, 0.2672], ["O", 0.4665, 0.8685, 0.3669], ["Tb", 0.8539, 0.1646, 0.6503], ["O", 0.045, 0.274, 0.7044], ["O", 0.5843, 0.6997, 0.7112], ["Si", 0.7875, 0.1679, 0.8179], ["O", 0.5027, 0.801, 0.4645], ["Si", 0.0962, 0.7372, 0.6469], ["O", 0.7829, 0.8959, 0.3428], ["Tb", 0.7543, 0.4612, 0.6229], ["O", 0.9225, 0.4573, 0.3315], ["O", 0.8388, 0.7092, 0.3971], ["O", 0.366, 0.5078, 0.6291], ["O", 0.3596, 0.2326, 0.3431], ["O", 0.2509, 0.6647, 0.2393], ["O", 0.375, 0.1802, 0.4917], ["O", 0.9234, 0.9255, 0.234], ["Si", 0.6077, 0.1687, 0.7401], ["Si", 0.8089, 0.7647, 0.341], ["Si", 0.1962, 0.1066, 0.3417], ["O", 0.9321, 0.9302, 0.5486], ["O", 0.4279, 0.8015, 0.6743], ["O", 0.7422, 0.0965, 0.8759], ["Si", 0.5012, 0.5774, 0.5934], ["O", 0.8726, 0.2833, 0.5133], ["Si", 0.0505, 0.9719, 0.594], ["O", 0.6871, 0.4849, 0.7046], ["O", 0.7854, 0.2424, 0.2633], ["O", 0.4856, 0.6108, 0.5321], ["Si", 0.7919, 0.301, 0.3252], ["O", 0.5878, 0.4918, 0.5893], ["H", 0.7035, 0.1502, 0.2547], ["H", 0.0596, 0.342, 0.2332], ["H", 0.3639, 0.4993, 0.2783], ["H", 0.264, 0.6673, 0.2017], ["H", 0.538, 0.9456, 0.8776], ["H", 0.8245, 0.1293, 0.8984], ["H", 0.0844, 0.2339, 0.9253], ["H", 0.0789, 0.2819, 0.8681]]}, "definitions": "The barrier for holes is the channel's valence edge less the insulator's, and that for electrons is the insulator's conduction edge less the channel's. By our own rule, the glass's valence edge passes over one filled level for every 20 anions, which in oxides usually puts it 0.2 to 0.7 eV under the highest, and with nitrogen can put it further. Its conduction edge passes over up to as many empty levels that are spread over fewer than ten atoms.", "run_times": ["r²SCAN and HSE06 on the channel in our DFT code, 2 runs (3 to 12 atoms): 22 to 28 s each on 16 vCPUs (AMD EPYC, Intel Xeon).", "melt, quench and vibrations of the glass with PET-MAD, 6 runs (112 atoms): 1,760 to 2,272 s each on 4 vCPUs (AMD EPYC, Intel Xeon).", "r²SCAN relaxation of the glass in our DFT code, 6 runs (112 atoms): 105 to 449 s each on 16 vCPUs (AMD EPYC, Intel Xeon).", "levels of the glass in our DFT code, once with HSE06 and twice with dielectric-dependent PBE0, 6 runs (112 atoms): 232 to 529 s each on 16 vCPUs (AMD EPYC, Intel Xeon).", "melt and quench of the film with PET-MAD, 16 runs (124 atoms): 1,040 to 4,933 s each on 4 vCPUs (AMD EPYC, Intel Xeon).", "relaxation of the sheet on the film with PET-MAD and D3, 16 runs (160 atoms): 317 to 821 s each on 4 vCPUs (AMD EPYC, Intel Xeon).", "r²SCAN+rVV10 relaxation of the stack in our DFT code, 16 runs (160 atoms): 62 to 259 s each on 16 vCPUs (AMD EPYC, Intel Xeon)."]}